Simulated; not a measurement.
{"formula": "CuAl6(PO4)4(OH)8·4H2O", "space_group": "P-1", "property": "relaxed structure and formation energy", "method": {"name": "r²SCAN", "program": "dft", "known_error": "On oxides and halides in our tests, it missed measured formation enthalpies by 0.07 eV per atom and volumes by 1% on average. Its competing phases and elements may have used any of our builds. Put on one zero, their energies agreed within 0.13 meV per atom in nine of ten, but about one magnetic run in fifty ended in another state."}, "notes": ["The hull is built from a list of measured and predicted phases of these elements, in the same method. Most of those were relaxed by a learned potential and then loosely by DFT, which in a few left the potential's cell as it was.", "In our tests the cohesive energies of 22 transition metals missed by 0.4 eV per atom on average, and a compound carries its elements' errors in proportion.", "The formation energy leaves out zero-point energy, which matters with so much hydrogen.", "A label such as Al1 counts that element's sites, in the structure's order.", "The relaxed crystal is itself among the listed phases, one from the Materials Project.", "r²SCAN can choose the wrong magnetic order, or give one to a crystal that really has none."], "caution": "Some of these results are doubtful; see the notes after them.", "values": {"formation_energy_eV_per_atom": -2.058, "energy_above_hull_meV_per_atom": 0, "cohesive_energy_eV_per_atom": 4.89, "band_gap_eV": 1.97, "gap_is_direct": true, "least_direct_gap_eV": 1.97, "density_g_per_cm3": 2.95, "volume_Å3_per_atom": 8.33, "magnetic_order": "ferromagnetic", "kind_of_order_is_decided_in_this_method": false, "net_moment_μB_per_formula_unit": 1.0, "dimensions_of_bonding": 3, "is_polar": false, "nearest_neighbours_Å": {"H–O": 0.97, "P–O": 1.52, "Al–O": 1.81, "Cu–O": 1.9}, "neighbours": {"Cu": "6 O (2 at 1.90, 2 at 2.09 and 2 at 2.47 Å) [CuO₆ octahedron, uneven bonds, angles 76 to 104°]", "Al1, Al2 and Al3": "6 O at 1.81 to 2.02 Å [AlO₆ octahedron, uneven bonds, angles 76 to 101°]", "H1": "1 O at 0.97 Å, facing 1 O at 2.25 Å (O–H···O 137°)", "H2, H3, H4, H7 and H8": "1 O at 0.97 to 0.99 Å, facing 1 O at 1.79 to 1.94 Å (O–H···O 159 to 172°)", "H5 and H6": "1 O at 0.99 Å, facing 1 O at 1.68 Å (O–H···O 164 to 177°)", "P1 and P2": "4 O at 1.52 to 1.54 Å", "O1 and O8": "1 H at 0.97 to 0.99 Å, 2 Al at 1.96 to 2.02 Å and 1 Cu at 1.90 to 2.09 Å", "O2": "2 H at 0.98 Å (108° apart), 1 Al at 2.02 Å and 1 Cu at 2.47 Å (Al–O–Cu 88°)", "O3, O4, O5, O6, O9, O10, O11 and O13": "1 P at 1.52 to 1.54 Å and 1 Al at 1.81 to 1.90 Å (P–O–Al 132 to 144°)", "O7 and O14": "1 H at 0.97 Å and 2 Al at 1.84 to 1.92 Å (Al–O–Al 108 to 139°)", "O12": "2 H at 0.99 Å (108° apart) and 1 Al at 1.93 Å"}, "shortest_distances_of_other_pairs_Å": {"Cu–Al": 2.94, "Al–Al": 2.99}, "lowest_mixture_of_other_formulas": [{"formula": "Al2(PO4)(OH)3", "space_group": "C2/m", "share_of_atoms": 0.473, "formation_energy_eV_per_atom": -2.349, "structure_is_from": "the Materials Project"}, {"formula": "AlPO4·2H2O", "space_group": "P2_1/c", "share_of_atoms": 0.436, "formation_energy_eV_per_atom": -1.968, "structure_is_from": "the Materials Project"}, {"formula": "H2O", "space_group": "Cmc2_1", "share_of_atoms": 0.054, "formation_energy_eV_per_atom": -1.045, "structure_is_from": "the Materials Project"}, {"formula": "CuO", "space_group": "C2/c", "share_of_atoms": 0.036, "formation_energy_eV_per_atom": -0.771, "structure_is_from": "the Materials Project"}], "energy_above_that_mixture_meV_per_atom": -4}, "measured": ["Measured: density 2.84 g/cm³ (turquoise, single crystal).", "Measured: density 2.76 g/cm³ (turquoise, polycrystal)."], "structure": {"cell": {"a": 7.402, "b": 7.626, "c": 9.889, "alpha": 68.33, "beta": 69.67, "gamma": 65.17}, "sites": [["Cu", "1a", 0, 0, 0], ["Al", "2i", 0.2449, 0.5018, 0.2429], ["Al", "2i", 0.244, 0.8154, 0.7261], ["Al", "2i", 0.2866, 0.1748, 0.7516], ["H", "2i", 0.0132, 0.6577, 0.0832], ["H", "2i", 0.146, 0.1524, 0.1785], ["H", "2i", 0.1298, 0.9347, 0.2602], ["H", "2i", 0.1747, 0.1642, 0.5438], ["H", "2i", 0.3505, 0.8831, 0.4072], ["H", "2i", 0.3455, 0.8149, 0.9505], ["H", "2i", 0.4056, 0.084, 0.3317], ["H", "2i", 0.4298, 0.3006, 0.429], ["P", "2i", 0.1598, 0.6127, 0.5406], ["P", "2i", 0.3497, 0.3853, 0.9435], ["O", "2i", 0.012, 0.7208, 0.153], ["O", "2i", 0.062, 0.0689, 0.2027], ["O", "2i", 0.0657, 0.3649, 0.3869], ["O", "2i", 0.1983, 0.6561, 0.3703], ["O", "2i", 0.2147, 0.5896, 0.8664], ["O", "2i", 0.2141, 0.7716, 0.5651], ["O", "2i", 0.2348, 0.0752, 0.6279], ["O", "2i", 0.2645, 0.9142, 0.8769], ["O", "2i", 0.2713, 0.3558, 0.1137], ["O", "2i", 0.2993, 0.4027, 0.6045], ["O", "2i", 0.3293, 0.2202, 0.9045], ["O", "2i", 0.4251, 0.9567, 0.3155], ["O", "2i", 0.4238, 0.6322, 0.0982], ["O", "2i", 0.4648, 0.2918, 0.3268]], "relaxed_in": "r²SCAN", "before_relaxation": {"source": "a calculated one from the Materials Project", "space_group": "P-1", "cell": {"a": 7.472, "b": 7.713, "c": 10.066, "alpha": 68.62, "beta": 69.28, "gamma": 65.09}, "sites": [["Cu", "1a", 0, 0, 0], ["Al", "2i", 0.2454, 0.5022, 0.2451], ["Al", "2i", 0.2466, 0.8153, 0.7272], ["Al", "2i", 0.2857, 0.1786, 0.7518], ["H", "2i", 0.0198, 0.6528, 0.0863], ["H", "2i", 0.1402, 0.1649, 0.1629], ["H", "2i", 0.1414, 0.9449, 0.2522], ["H", "2i", 0.1453, 0.1649, 0.5652], ["H", "2i", 0.3476, 0.8784, 0.4094], ["H", "2i", 0.351, 0.8204, 0.9483], ["H", "2i", 0.3876, 0.0832, 0.3156], ["H", "2i", 0.4184, 0.2788, 0.4308], ["P", "2i", 0.1592, 0.612, 0.5442], ["P", "2i", 0.3483, 0.3891, 0.9423], ["O", "2i", 0.0152, 0.7181, 0.1556], ["O", "2i", 0.0624, 0.0733, 0.1965], ["O", "2i", 0.0662, 0.3637, 0.3814], ["O", "2i", 0.1931, 0.6544, 0.3762], ["O", "2i", 0.2139, 0.5951, 0.8697], ["O", "2i", 0.2152, 0.7706, 0.5675], ["O", "2i", 0.2352, 0.0746, 0.6312], ["O", "2i", 0.2678, 0.9175, 0.877], ["O", "2i", 0.2741, 0.3571, 0.1116], ["O", "2i", 0.2988, 0.4031, 0.606], ["O", "2i", 0.3185, 0.2289, 0.9048], ["O", "2i", 0.4223, 0.9454, 0.3133], ["O", "2i", 0.4239, 0.6334, 0.1035], ["O", "2i", 0.4631, 0.2891, 0.325]]}}, "notes_on_the_results": {"notes": ["DFT reaches this structure both by itself and after a learned potential has taken the relaxation's first steps. No distortion of lower symmetry was looked for, except any that an order of spins or orbitals brings, so the crystal may be unstable against one.", "Through its 6 O, Cu shares edges with 4 Al, and corners with 2 Al. Through its 6 O, Al1 shares corners with 1 Cu, 2 Al (Al–O–Al 130 to 139°) and 4 P. Through their 6 O, Al2 and Al3 each share edges with 1 Cu and 1 Al, and corners with 1 Al (Al–O–Al 130 to 139°) and 2 P. Through its 4 O, each P shares corners with 4 Al.", "The formation energy is relative to fcc Cu, fcc Al, H₂ molecules, black P (measured enthalpies usually start from red P or else from white P, which lies higher) and O₂ molecules.", "Learned potentials relaxed some other structures of this formula and put them higher, and DFT didn't calculate them, so one may still be lower.", "The magnetic order is undecided, since the lowest states are too close to rank with confidence. The spins lie 7.4 Å or more apart and hardly couple, so they would be paramagnetic at all but the lowest temperatures.", "The band gap is direct, at a point near k = (0.4, −0.13, 0.16). Both edges of the gap belong to the minority spin. The valence bands are as high at the zone-boundary point k = (0.5, 0, 0), to within 0.01 eV. The conduction bands are as low at the zone-boundary point k = (0.5, 0, 0.5), to within 0.01 eV. Here k is in the reciprocal axes of the conventional cell.", "Without a U, the gap in r²SCAN of a compound with moments on an open d shell can be several times too narrow."]}, "run_times": {"relaxation_and_ground_state": ["The learned potential PET-MAD, first guess at the structure, which DFT may not use (55 atoms): 30 s on 4 vCPUs (AMD EPYC).", "r²SCAN single point, 20 runs: from 6 s (55 atoms, 18 k-points, light settings) to 81 s (110 atoms, 48 k-points, spin-polarised) on 16 vCPUs, summing to 6.3 min.", "r²SCAN relaxation, 2 runs (55 atoms, spin-polarised): 14 s (12 k-points, 7 steps) and 19 s (3×3×3 k-mesh, 6 steps) on 16 vCPUs (AMD EPYC).", "r²SCAN single point with band energies, 2 runs (55 atoms, 96 k-points, spin-polarised): 58 s (bands at 47 k-points) and 87 s (bands at 93 k-points) on 16 vCPUs (AMD EPYC).", "Together these used 2.5 vCPU-hours."]}}